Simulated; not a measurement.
{"formula": "Sc4RhPdCu2", "space_group": "R-3m", "property": "relaxed structure and formation energy", "method": {"name": "r²SCAN", "program": "dft", "known_error": "On alloys and other crystals with few anions or none in our tests, it missed measured formation enthalpies by 0.05 eV per atom and volumes by 1.5% on average. Its competing phases and elements may have used any of our builds. Put on one zero, their energies agreed within 0.13 meV per atom in nine of ten, but about one magnetic run in fifty ended in another state."}, "notes": ["A learned potential took the relaxation's first steps, and DFT finished it. No distortion of lower symmetry was looked for, except any that an order of spins or orbitals brings, so the crystal may be unstable against one.", "The hull is built from a list of measured and predicted phases of these elements, in the same method. Most of those were relaxed by a learned potential and then loosely by DFT, which in a few left the potential's cell as it was.", "In our tests the cohesive energies of 22 transition metals missed by 0.4 eV per atom on average, and a compound carries its elements' errors in proportion.", "The states at the Fermi level are averaged over about 0.1 eV.", "A label such as Sc1 counts that element's sites, in the structure's order.", "Our list of phases has no other structure of this formula, so none was compared."], "values": {"formation_energy_eV_per_atom": -0.623, "energy_above_hull_meV_per_atom": 8, "cohesive_energy_eV_per_atom": 4.8, "band_gap_eV": 0.0, "states_at_fermi_level_per_eV_per_atom": 0.58, "unenhanced_sommerfeld_coefficient_mJ_per_K2_per_mol_of_atoms": 1.37, "density_g_per_cm3": 6.25, "volume_Å3_per_atom": 17.14, "magnetic_order": "none", "dimensions_of_bonding": 3, "is_polar": false, "nearest_neighbours_Å": {"Sc–Cu": 2.76, "Sc–Rh": 2.77, "Sc–Pd": 2.83}, "neighbours": {"Sc1": "1 Rh at 2.77 Å, 4 Cu (3 at 2.81 and 1 at 2.88 Å), 3 Pd at 2.83 Å and 6 Sc (3 at 3.25 and 3 at 3.30 Å)", "Sc2": "4 Cu (1 at 2.76 and 3 at 2.82 Å), 3 Rh at 2.80 Å, 1 Pd at 2.85 Å and 6 Sc (3 at 3.21 and 3 at 3.25 Å)", "Rh": "8 Sc (2 at 2.77 and 6 at 2.80 Å) and 6 Cu at 3.24 Å", "Pd": "8 Sc (6 at 2.83 and 2 at 2.85 Å) and 6 Cu at 3.26 Å", "Cu": "8 Sc at 2.76 to 2.88 Å, 3 Rh at 3.24 Å and 3 Pd at 3.26 Å"}, "lowest_mixture_of_other_formulas": [{"formula": "Sc6PdCu5", "space_group": "Cmmm", "share_of_atoms": 0.5, "formation_energy_eV_per_atom": -0.378, "structure_is_from": "Alexandria"}, {"formula": "ScRh", "space_group": "Pm-3m", "share_of_atoms": 0.25, "formation_energy_eV_per_atom": -1.075, "structure_is_from": "the Materials Project"}, {"formula": "Sc3Pd2Cu", "space_group": "P4/mmm", "share_of_atoms": 0.25, "formation_energy_eV_per_atom": -0.696, "structure_is_from": "OQMD"}], "energy_above_that_mixture_meV_per_atom": 8}, "structure": {"cell": {"a": 4.594, "c": 22.513}, "sites": [["Sc", "6c", 0, 0, 0.1232], ["Sc", "6c", 0, 0, 0.3734], ["Rh", "3a", 0, 0, 0], ["Pd", "3b", 0, 0, 0.5], ["Cu", "6c", 0, 0, 0.2509]], "relaxed_in": "r²SCAN", "before_relaxation": {"source": "a calculated one from the Alexandria database", "space_group": "R-3m", "cell": {"a": 4.624, "c": 22.676}, "sites": [["Sc", "6c", 0, 0, 0.1232], ["Sc", "6c", 0, 0, 0.3732], ["Rh", "3a", 0, 0, 0], ["Pd", "3b", 0, 0, 0.5], ["Cu", "6c", 0, 0, 0.2502]]}}, "notes_on_the_results": {"notes": ["The formation energy is relative to hcp Sc (ferromagnetic in r²SCAN, unlike the real metal; the moments lower that metal by about 40 meV per Sc atom), fcc Rh, fcc Pd (ferromagnetic in r²SCAN, unlike the real metal; the moments lower that metal by about 10 meV per Pd atom) and fcc Cu.", "No lower state came from starting with parallel or opposed spins."]}, "run_times": {"relaxation_and_ground_state": ["The learned potential PET-MAD, first guess at the structure, which DFT may not use (8 atoms): 14 s on 4 vCPUs (AMD EPYC).", "r²SCAN single point, 11 runs: from 6 s (8 atoms, 256 k-points, light settings) to 35 s (16 atoms, 128 k-points, spin-polarised, light settings) on 4 vCPUs (AMD EPYC), summing to 3.0 min.", "r²SCAN relaxation (8 atoms, 256 k-points, 5 steps): 18 s on 4 vCPUs (AMD EPYC).", "r²SCAN single point with band energies (8 atoms, 392 k-points, bands at 154 k-points): 19 s on 4 vCPUs (AMD EPYC).", "Together these used 15 vCPU-minutes."]}}